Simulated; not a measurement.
{"formula": "V2WAl", "space_group": "P4/mmm", "property": "electric field gradients and quadrupole couplings", "method": {"name": "r²SCAN", "program": "dft", "known_error": "In our tests on 74 crystals, none a known magnet or with a U, 83 quadrupole couplings lay typically 10% from the measured ones, but small ones can be far off, and in four salts with nearly degenerate d orbitals Fe's Mössbauer splittings were mostly 1.6 to 3 times too large."}, "notes": ["The gradients are for atoms at rest. Vzz is the tensor's principal value of largest size. A coupling is the size of eQVzz/h, for the isotope's tabulated quadrupole moment Q (Stone, IAEA, INDC(NDS)-0833, 2021).", "Spin–orbit coupling is left out, which can move the gradients at and beside W. In our tests it moved some heavy elements' by next to nothing, and Bi's in Bi₂Se₃ by over half.", "We haven't compared a gradient at W with measurement, so the known error doesn't cover it.", "The gradients are those of the magnetic state, whose order, uneven filling of the orbitals or slight distortion can give a site a gradient or an asymmetry that the structure's symmetry forbids. Where it makes a site's atoms differ, the largest is given. An NQR line leaves out the hyperfine field of that order, which would split it.", "The remaining notes are on the crystal's structure and ground state.", "r²SCAN can give a metal moments that are too large, or that the real one lacks, and can choose the wrong order."], "caution": "Some of these results are doubtful; see the notes after them.", "structure": {"cell": {"a": 4.234, "c": 3.212}, "sites": [["V", "2e", 0, 0.5, 0.5], ["W", "1a", 0, 0, 0], ["Al", "1c", 0.5, 0.5, 0]], "relaxed_in": "r²SCAN", "starting_structure": "a calculated one from the Alexandria database"}, "values": {"sites": {"V": {"Vzz_1e21_V_per_m2": -4.43, "asymmetry": 0.08, "isotope": "51V", "quadrupole_coupling_size_MHz": 5.57, "highest_NQR_line_MHz": 1.19}, "W": {"Vzz_1e21_V_per_m2": -10.1, "asymmetry": 0.0}, "Al": {"Vzz_1e21_V_per_m2": 1.11, "asymmetry": 0.0, "Vzz_axis": "along c", "isotope": "27Al", "quadrupole_coupling_size_MHz": 3.92, "highest_NQR_line_MHz": 1.18}}}, "ground_state": {"method": "r²SCAN", "program": "dft", "energy_above_hull_meV_per_atom": 51, "magnetic_order": "antiferromagnetic"}, "notes_on_the_results": {"notes": ["By Löwdin's projections, Al's p orbital along the axis of Vzz holds 0.82 electrons, and the two across it 0.95 each on average. These counts move charge from anions to cations, so they compare only between sites with like neighbours, and to about 0.03 electron. In our tests an imbalance of under 0.2 electron followed the gradient poorly.", "At V and W, a coarser mesh of k-points may change the gradient by up to a quarter, or by 0.04 × 10²¹ V/m² where it is small."]}, "run_times": {"this_property": ["r²SCAN single point with electric field gradients, 2 runs (8 atoms, spin-polarised): 18 s (1,620 k-points) and 55 s (3,528 k-points) on 16 vCPUs (Intel Xeon).", "r²SCAN single point (8 atoms, 1,792 k-points, spin-polarised): 37 s on 16 vCPUs (Intel Xeon).", "Together these used 29 vCPU-minutes."]}}